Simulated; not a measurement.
{"formula": "GeH3SBr3", "space_group": "Pc", "property": "orbital make-up of the electronic states", "method": {"name": "r²SCAN+rVV10, with Löwdin's projections of the states", "program": "our DFT code", "known_error": "In our tests on 61 crystals, our DFT code and VASP agreed within 0.05 eV on a centre and 1 point on a share nine times in ten, but another choice of orbitals often changes a share by 10 to 60% of itself, and typically moves a centre by 0.1 eV, or by 0.3 for an early metal's d and 0.7 for a metal's p."}, "notes": ["Our DFT code projects the states on free atoms' orbitals, made orthogonal by Löwdin's method, and our own script averages over energy, so counts and shares are approximate.", "A shell's centre is the mean energy of the middle 80% of its filled states, over all its element's atoms, and its marks are the means around their 10% and 90% points. Its count includes its share of the bonds, so a formally empty shell has one too.", "The shares of the highest filled and the lowest empty state are means over any states that are degenerate with them. Those within 0.3 eV can differ, since a flatter band nearby can outweigh that state.", "The rest of the states lies in shells that aren't named, such as most elements' outer s, or in no orbital, as between the atoms.", "These states are calculated without spin–orbit coupling, which would split Br 4p."], "caution": "The crystal's structure or ground state is in some doubt; see the notes after the results.", "structure": {"cell": {"a": 5.643, "b": 7.684, "c": 8.108, "beta": 90.99}, "sites": [["Ge", "2a", 0, 0.2276, 0], ["H", "2a", 0.3367, 0.3926, 0.5753], ["H", "2a", 0.5252, 0.2266, 0.7116], ["H", "2a", 0.6901, 0.3948, 0.5685], ["S", "2a", 0.5133, 0.2752, 0.5453], ["Br", "2a", 0.0212, 0.0479, 0.6617], ["Br", "2a", 0.0189, 0.4474, 0.2396], ["Br", "2a", 0.5434, 0.2304, 0.9815]], "relaxed_in": "r²SCAN+rVV10", "starting_structure": "a calculated one from the Alexandria database"}, "values": {"filled_shells": {"Ge 4s": {"electrons_per_atom": 1.9, "centre_eV": -6.97, "lower_mark_eV": -11.1, "upper_mark_eV": -1.3}, "Ge 4p": {"electrons_per_atom": 1.8, "centre_eV": null, "lower_mark_eV": null, "upper_mark_eV": -1.8}, "H 1s": {"electrons_per_atom": 0.6, "centre_eV": -7.96, "lower_mark_eV": -8.2, "upper_mark_eV": -6.0}, "S 3p": {"electrons_per_atom": 4.0, "centre_eV": null, "lower_mark_eV": null, "upper_mark_eV": -4.3}, "Br 4p": {"electrons_per_atom": 5.4, "centre_eV": -3.02, "lower_mark_eV": -5.2, "upper_mark_eV": -2.0}}, "shares_within_0.3_eV_of_the_valence_band_top_percent": {"Br 4p": 53, "Ge 4s": 31, "Ge 4p": 14, "the rest": 2}, "shares_within_0.3_eV_of_the_conduction_band_bottom_percent": {"Ge 4p": 73, "Br 4p": 12, "Ge 4s": 2, "H 1s": 1, "the rest": 12}, "shares_of_the_highest_filled_state_percent": {"Br 4p": 56, "Ge 4s": 34, "Ge 4p": 9, "the rest": 1}, "shares_of_the_lowest_empty_state_percent": {"Ge 4p": 74, "Br 4p": 10, "Ge 4s": 3, "H 1s": 1, "the rest": 12}}, "ground_state": {"method": "r²SCAN+rVV10", "program": "our DFT code", "energy_above_hull_meV_per_atom": 18, "magnetic_order": "none"}, "notes_on_the_results": {"notes": ["Part of Ge 4p lies far down, among the s bands, which pull its lower mark down to −15.2 eV, and can pull its centre too, which comes out at −5.19 eV, so neither is given as a value.", "Part of S 3p lies far down, among the s bands, which pull its lower mark down to −8.2 eV, and can pull its centre too, which comes out at −7.08 eV, so neither is given as a value.", "Energies are from the valence-band top, and states are counted down to −12 eV, or −17 for Ge 4s, Ge 4p, S 3p and Br 4p. A shell may have gaps between its marks, so its centre is a mean and needn't be a level. Weight in a distant band can pull a mark far out, and the centre too.", "The remaining notes are on the crystal's structure and ground state.", "The crystal's relaxation moved far from the starting structure.", "In our tests on crystals of molecules, so narrow a gap in r²SCAN+rVV10 was typically 25 to 40% narrower than HSE06's, which may itself be too narrow."]}, "run_times": {"this_property": ["Our DFT code, r²SCAN+rVV10 single point with density of states (16 atoms, 60 k-points, 560-point k-mesh for the density of states): 51 s on 16 vCPUs (Intel Xeon)."]}}